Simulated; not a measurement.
{"formula": "YCu2F8", "space_group": "I422", "property": "plasma frequency and Fermi velocity", "method": {"name": "r²SCAN", "program": "The DFT code and BoltzTraP2 26.3.1", "known_error": "In our tests on 28 metals, its plasma frequencies missed the measured ones by 13% in the median and were mostly too high, most of all in the magnets Fe and FeSn, at 1.7 and 2.6 times the measured."}, "notes": ["BoltzTraP2 interpolated the bands from 330 irreducible k-points. The sums over the Fermi surface are at 300 K, without spin–orbit coupling. The plasma frequency is Drude's, unscreened. All electrons are taken to have one mean free path λ, which isn't calculated. Correlations that make electrons heavier are left out.", "These are the figures of the magnetic order that is given, and can change much with that order.", "The remaining notes are on the crystal's structure and ground state.", "Without a U, r²SCAN can turn an insulating oxide or halide with moments into a metal.", "r²SCAN can give a metal moments that are too large, or that the real one lacks, and can choose the wrong order."], "caution": "The crystal's structure or ground state is in some doubt; see the notes after the results.", "structure": {"cell": {"a": 5.345, "c": 10.095}, "sites": [["Y", "2a", 0, 0, 0], ["Cu", "4d", 0, 0.5, 0.25], ["F", "16k", 0.1596, 0.3146, 0.8749]], "relaxed_in": "r²SCAN", "starting_structure": "a calculated one from the Alexandria database"}, "values": {"plasma_frequency_eV": 0.78, "rms_fermi_velocity_1e5_m_per_s": 0.69, "resistivity_times_mean_free_path_1e-16_ohm_m2": 60.8, "lowest_plasma_frequency_eV": 0.67, "highest_plasma_frequency_eV": 0.97, "resistivity_times_mean_free_path_along_best_axis_1e-16_ohm_m2": 39.8, "resistivity_times_mean_free_path_along_worst_axis_1e-16_ohm_m2": 82.7, "spin_polarisation_of_current_percent": 100}, "ground_state": {"method": "r²SCAN", "program": "dft", "energy_above_hull_meV_per_atom": 93, "magnetic_order": "ferromagnetic", "kind_of_order_is_decided_in_this_method": false}, "notes_on_the_results": {"notes": ["The plasma frequency is 0.67 eV in the ab plane and 0.97 along c, with a root mean square of 0.78.", "The resistivity times λ is 82.7 × 10⁻¹⁶ Ω m² in the ab plane and 39.8 along c, with a harmonic mean of 60.8.", "The mean plasma frequency is 0.78 eV for the majority spin and 0.00 eV for the minority spin, which add in squares. In these sums the two spins have 0.65 and 0.00 states per eV and atom. With one relaxation time, the current's spin polarisation is 100%, in favour of the majority spin.", "The remaining notes are on the crystal's structure and ground state.", "The magnetic order is undecided, since the lowest states are too close to rank with confidence.", "The ground state's Fermi level lies about 0.3 eV above a gap of about 0.4 eV, with 1 electron between them for every 11 atoms, and about 0.2 eV below a gap of about 0.9 eV, with 1 hole between them for every 11 atoms."]}, "run_times": {"this_property": ["r²SCAN single point with band energies, 5 runs (11 atoms, 1,024 k-points, spin-polarised): from 23 s (bands at 66 k-points) to 46 s (bands at 320 k-points) on 16 vCPUs (AMD EPYC), summing to 3.0 min.", "BoltzTraP2, band interpolation and Boltzmann transport, 3 runs (11 atoms, 2 bands): from 3 s (66 irreducible k-points) to 4 s (330 irreducible k-points) on 4 vCPUs (AMD EPYC), summing to 11 s.", "Together these used 49 vCPU-minutes."]}}